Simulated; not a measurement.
{"film": "IrAl", "face": "IrAl(110)", "precursor": "IrCp(CO)2", "co_reactants": ["Al(CH3)2Cl", "H2"], "abbreviations": {"CpH": "cyclopentadiene, C5H6", "Cp": "cyclopentadienyl, C5H5"}, "about": "A calculated cycle of thermal atomic layer deposition (ALD), in growth on one face of the film itself, so it says nothing of nucleation on another material. Its values are calculated, and use a measurement only where they say so. The precursor and the process may never have been tried, and volatility wasn't calculated. * marks an adsorbed species, (g) a gas and (s) a solid. Formulas show which atoms are joined, and no multiple bonds.", "caveat": "In rev-vdW-DF2's tests of this slab with Cl, CO and an adatom, a finer k-mesh than the energies' moved an energy of adsorption by up to 0.04 eV (2.2%), a wider cell (where the site was the same) by 0.02 eV (1.0%), and more held layers by 0.08 eV (4.1%), where the percentages are of those energies' mean size.", "series": ["Thermal ALD on IrAl(110) with Al(CH3)2Cl and then H2, in which the metal's precursor changes", "Thermal ALD on IrAl(110) from IrCp(CO)2, in which the co-reactant changes", "Thermal ALD from IrCp(CO)2 and Al(CH3)2Cl and then H2, in which the film or its face changes"], "conditions": "IrCp(CO)2 at 10 Pa for 2 s, then Al(CH3)2Cl at 100 Pa for 10 s, then H2 at 100 Pa for 10 s, each followed by 5 s in vacuum. Single Al(CH3)2Cl units are in equilibrium with larger molecules, which are taken to land as such units with no barrier.", "method": {"slab": "The slab was cut from the crystal at rev-vdW-DF2's lattice (a = 3.006 Å), and is 6.5 Å thick, with its lowest 50% of atoms held and Al and Ir outermost. In rev-vdW-DF2 it had the lowest surface energy, by only 1 to 3%, of 8 endings of 5 low-index faces that aren't polar, each in its smallest cell, at chemical potentials midway between those of the film's equilibria with its two neighbouring solids.", "dft": "Plane-wave PAW DFT in our DFT code. Each adsorbed fragment and each step was calculated alone on a slab about 11 to 14 Å wide. Learned potentials proposed poses and paths, and rev-vdW-DF2 gave the structures and the adsorbates' harmonic vibrations. r²SCAN+rVV10, optB88-vdW and RPBE are single points on those. optB88-vdW is close kin to rev-vdW-DF2, so their agreement shows little. RPBE has no dispersion, and can leave a molecule unbound on those structures, which acts as a false barrier to its landing, so its kinetics means little for bulky precursors.", "network": "The steps were listed by rule: the loss of each ligand, the scissions of small fragments, chosen transfers of H and of ligands, and the ways to volatile products. A step outside that list may be faster. A metal complex or silane that any of our cycles doses is taken only in the pose in which it lands, even where a step makes it on the face. Some have a form that is lower by 0.2 to about 2 eV, so such a step can be far too slow. A larger ligand breaks down only by the one or two routes that a rough search with the learned potential PET-MAD found easiest, and takes H in one order. That choice matters: for one Ru precursor, adding other cycles' carbon fragments cut the growth 7 to 600 times, and the precursor's own deposition thousands of times. The co-reactant by itself runs on all this cycle's steps, which depend on the precursor's ligands, so its own deposit, and whether growth counts as self-limited, can differ greatly between cycles on one face.", "rates": "Harmonic transition-state theory, on the adsorbates' own modes less a saddle's lowest, with those under 50 cm⁻¹ raised to that, and ideal gases with their full entropy. There's no tunnelling, and equivalent paths count once. Diffusion and a molecule's landing in its adsorbed state are assumed to have no barrier. An atom joins or leaves a solid, with no barrier, as a bare adatom. On a flat face a lone one usually lies well above the solid, so the last ligand may leave more easily at a real step or island. A metal atom can also do so with one of the face's O, as at a kink, and in a further run with one halogen. Either can give etching, which may or may not be real. Where DFT's layers of a compound film's own elements, or of Al or Zn, gather into islands, atoms also pass straight between those and the solids, which can speed etching as well as growth, though a step's values are a lone adatom's. Other atoms first have to leave theirs.", "simulation": "Our own mean-field rate equations, with 15 sites a nm² and nothing fitted to measurements, ran from the clean face for up to 100 cycles. Residues can go on building up for thousands, so even a growth that isn't marked as still changing may later fall, or stop. By-products never return, one with a metal, Si or B but no C or H leaves no faster than its vapour pressure in that functional allows (where it isn't also a reactant, and the calculated solids and 100 Pa of O2 can make it up; RPBE's is often many powers of ten above the others', and can give false etching), and the face keeps its structure. In a cycle, residues stay on top and block the face, and a solid that their chemical potentials favour is only noted. The precursor was also run by itself, on the steps that all its cycles on this face share, and once more with its metal's carbides, nitrides, oxides and phosphides free to grow and one atomic layer of the film within reach. Any carbon of its own can also become graphite, with no barrier, in a third such run, and in no other. In those three its own O, and its N except on a nitride, are crowded as its other fragments are. No other solid has a surface of its own, so the model can miss the growth of an oxide that ends a real window. The cycles ended sooner only where they repeated exactly, or were very slow to integrate. Any others are marked as still changing if their deposit varied by over 5% plus 0.005 atoms a nm² in the last 30, unless they swing. A swing's mean can depend on the time steps. The metal and each calculated compound of the film's two elements can grow, with no barrier to nucleation or to mixing, though a bare metal atom reaches a compound only through its pure solid, and one atomic layer of the earlier film can react in each cycle, or in the whole of a reactant's run by itself. Many windows rest on that depth. Bare foreign adatoms that are under 1e-20 a site name no solid, unless the face also holds islands of them, or bare carbon chains. A gas whose solids weren't calculated is assumed to have another halide's vapour pressure: IrCl3 takes IrI3's. In rev-vdW-DF2 at 300 °C, 37 pairs of one metal's like chlorides, bromides and iodides, of which at least one was under 100 Pa, differed by a mean 0.8 powers of ten (6% of the free energy of vaporisation), and Mo's and Rh's fluorides by up to 4.", "crowding": "A fragment's binding weakens as in DFT's layers of it, or of one with the same two or more atoms other than H, and steeply beyond the densest, which a small cell can make too sharp for a large ligand. Any other, and NH3, is raised by the layer's spreading pressure times its van der Waals footprint, and if it's volatile by at most its binding. Any attraction in DFT's layers is left out, unless single atoms gather into islands. A gas with a calculated vapour pressure counts as volatile above 1e-4 Pa, a sharp switch that can itself start or stop the growth. Only this cycle's own layers lend their curves, so another cycle on this face may crowd the same fragment differently. A molecule that may lie on top of the layer takes almost no room, so one that evaporates slowly can pile up past a layer. A metal complex's saddle is raised as its reactants are, and any other by the mean of its two sides. There are no hydrogen bonds between unlike species, so NH3 and H2O are hindered too much. In 5678 of our rev-vdW-DF2 calculations of a fragment or a saddle in a layer of another, made after this rule was chosen, the mean rise was 0.52 eV, and 0.80 eV by this rule, whose mean error was 0.50 eV (77% of the rises' mean size). 40% of those layers were of O, CO, Cl or F, and 75% on pure metals. A full layer can jam, since a step's products need their whole size in it, which can give a false lack of growth. Growth can be very sensitive to those sizes: making one residue 7% smaller cut one cycle's a hundredfold, and giving fragments that differ only in H their own sizes, in place of one, moved some onsets by over 200 K, in several functionals alike. The model also assumes that H crowds only H, that bare metal atoms crowd only each other, that a co-reactant's own O, N, halogen, Si, B, Al or Zn species crowd only each other (but for O beside a halide or oxide precursor), and that all the rest crowd each other. In DFT's layers those groups do crowd each other. The assumption stands in for a real layer's defects and for reactions on top of it, so the groups' amounts can add up to more than a real face holds. One further run has a single group. Where a layer was calculated in two cells, and its lone fragment binds more strongly in the wider one than in the narrower, that gain is left out, as is any smaller repulsion."}, "checks_against_measurements": ["This model missed our pass mark against published processes (70% of each outcome right, and temperatures within 50 K, better than guessing their median and 75% in order). So did an earlier version, whose cases guided its changes. It ran at its own doses, on flat faces, and is fitted to no case, but wasn't built blind to any. Growth counted, self-limited or not, at any temperature that the paper tried, unless one foreign solid stayed favoured. The figures are rev-vdW-DF2's. Its new cases are too few for a pass. Of 6 processes that grew the metal, it grew it in 3, but all of those are just old cases with one more dose. In 6 that grew an oxide or a nitride, it grew no metal, but nothing else either. For 7 precursors, its temperatures of decomposition were a mean 219 K from the published ones (42% of the absolute temperature; +162 K with its sign), or 120 K (23%; +40 K) if their carbon can become graphite, against 85 K for guessing their median. Many of the published ones are only upper bounds, and one is disputed. On the old cases, which are no test of the changes, it grew the metal in 19 of the 24 that did (RPBE in 4, and rev-vdW-DF2 in 2 if every adsorbate crowds every other), and wrongly in 3 of the 11 that didn't. It was off by 78 K (16%; +58 K) in 18 lowest reported temperatures of growth, against 47 K for guessing, and by 267 K (50%; +255 K) in 8 of decomposition, or 126 K (24%; +37 K) with graphite, against 86 K. Temperatures outside 50 to 650 °C count as those ends, and without graphite 9 of the 15 precursors didn't decompose below 650 °C. Most of the processes that grew the metal burn the ligands of Ru, Rh or Ir, and none confirms the model's growth from a chloride, or of a silicide or an aluminide.", "Against the tabulated enthalpies of 26 whole reactions of 12 precursors (halides, carbonyls and RuO₄), for each molecule of precursor, the mean absolute error was 1.57 eV (47% of the mean size) in rev-vdW-DF2, 1.59 (47%) in r²SCAN+rVV10, 1.94 (57%) in optB88-vdW and 1.76 (52%) in RPBE. Every one was too far uphill in every method, so the methods' spread doesn't show this error. VASP repeated three of them in all but RPBE, and was a further 0.05 to 0.36 eV uphill (2% to 13% of the error). In rev-vdW-DF2, 93 differences between them of over 0.3 eV (5.1 on average) were 15% off, and 95% had the right sign. So rev-vdW-DF2 missed our pass mark (0.5 eV and 15%). For 3 that burn two precursors' ligands, the mean absolute error was 5.53 eV (8.9% of the mean size) in rev-vdW-DF2, 4.46 (7.1%) in r²SCAN+rVV10, 5.67 (9.1%) in optB88-vdW and 4.88 (7.8%) in RPBE. So rev-vdW-DF2 missed our pass mark (the same).", "Against 15 barriers of small molecules on Ru, Rh, Ir and NiAl, derived from measurements (three are those of functionals that match molecular beams, one of them RPBE), the mean absolute error was 0.41 eV (46% of the mean size) in rev-vdW-DF2, 0.50 (55%) in r²SCAN+rVV10, 0.35 (39%) in optB88-vdW and 0.16 (18%) in RPBE. On average rev-vdW-DF2 put the 7 from the gas 0.56 eV (77%) too low, the 5 splittings on the surface 0.29 eV (31%) too low and the 3 recombinations 0.28 eV (22%) too high. In rev-vdW-DF2, 29 differences between them of over 0.2 eV (0.87 on average) were 58% off, and 86% had the right sign. So rev-vdW-DF2 missed our pass mark (0.2 eV and 25%, with differences under 50% off and 85% right in sign). RPBE met it. Trends between faces are barely tested. No measured case had a halogen, a precursor or a large ligand, or was on Mo or a silicide.", "Against 9 binding energies of H, O and small molecules on Ru, Rh and Ir, derived from measurements, the mean absolute error was 0.33 eV (29% of the mean size) in rev-vdW-DF2, 0.49 (43%) in r²SCAN+rVV10, 0.33 (29%) in optB88-vdW and 0.29 (25%) in RPBE. In rev-vdW-DF2, all of them were too strong. RPBE's error is mostly that of NH₃ and two alkanes, which it binds too weakly or not at all. In rev-vdW-DF2, 7 differences between them of over 0.2 eV (0.61 on average) were 25% off, and 100% had the right sign. So rev-vdW-DF2 missed our pass mark (0.2 eV and 25%, with differences under 50% off and 85% right in sign). Trends between faces are barely tested. No measured case had a halogen, a precursor or a large ligand, or was on Mo or a compound."], "this_network": {"fragments": 101, "steps": {"with a saddle": 135, "with no saddle on their lowest proposed path": 3, "with an estimated top": 7, "dropped, since a fragment of theirs falls apart by itself": 1, "left out for want of a value": 1}, "layers": 17, "left_out": ["HCl* + O* → OH* + Cl*"]}, "how_steps_are_given": "Each functional's list is the reaction energy and the barrier (electronic, in eV), and log10 of the rate constant per second at 200, 300 and 400 °C. All are for the bare face, and count from reactants that lie apart, so crowding changes them. A rate is the constant times each reactant's coverage, and a landing's is for one site at its dose's pressure. The bonds and the prefactor are rev-vdW-DF2's, and the prefactor goes with the electronic barrier at 300 °C. The lists of fastest steps rank only scissions, chosen transfers and desorption, and not additions or most other reverse steps, which may be faster.", "cycle": {"simulation": "rev-vdW-DF2's at 350 °C", "outcome": "self-limited growth", "its last cycle's balance for each Ir atom, to two figures, without traces but with side reactions, which an endless supply of gas can make huge": "IrCp(CO)2(g) + 2 Al(CH3)2Cl(g) → 0.038 IrAl3(s) + 0.95 IrAl(s) + 0.085 AlCp(g) + 0.1 Al(CH3)Cl2(g) + 0.53 AlCl3(g) + 0.2 AlCl(g) + 0.86 CpH(g) + 0.072 C2H4(g) + 1.9 C2H2(g) + 2 CO(g) + 3.2 H2(g) + 0.17 CH4(g)", "route": "One closed route along that cycle's net flows, for one unit of IrAl. Others run beside it, so its net reaction needn't be the balance. On balance this route takes up no H2.", "net": {"reaction": "IrCp(CO)2(g) + 3/2 Al(CH3)2Cl(g) → IrAl(s) + 1/2 AlCl3(g) + CpH(g) + 3/2 C2H2(g) + 2 CO(g) + 5/2 H2(g)", "electronic energy, and free energy at 200, 300 and 400 °C with each gas at 1 bar, in eV": {"rev-vdW-DF2": [4.35, 0.89, 0.29, -0.3], "r²SCAN+rVV10": [4.71, 1.24, 0.65, 0.06], "optB88-vdW": [4.33, 0.86, 0.27, -0.33], "RPBE": [4.38, 0.92, 0.33, -0.27]}, "agreement": "The functionals agree on the sign at 300 °C, where they differ by up to 0.38 eV, or 99% of its mean size.", "by_other_methods": {"about": "Enthalpy at 298 K, partly from measurement. The gases and the solid's free atoms are in each method, in Gaussians, with rev-vdW-DF2's vibrations. The atoms condense by their elements' measured enthalpies of sublimation (CRC Handbook, 2000), and a compound forms from its elements in rev-vdW-DF2. It has no spin–orbit coupling, whose lowering of a heavy atom would put deposition further downhill. No rate or simulation uses it. Against the tabulated enthalpies of 12 reductions of gaseous halides and oxides by H₂, the mean absolute error was 0.46 eV (20% of the mean size) in ωB97M-V, 0.55 (23%) in ωB97M(2) and 0.35 (15%) in CCSD(T). So ωB97M-V missed our pass mark (0.5 eV and 15%). On the 26 reactions by which the slabs' methods were checked, the mean absolute error was 0.72 eV (21% of the mean size) in ωB97M-V, 0.85 (25%) in ωB97M(2) and 0.32 (9.4%) in CCSD(T). On the 3 that burn ligands, the mean absolute error was 1.68 eV (2.7% of the mean size) in ωB97M-V, 1.68 (2.7%) in ωB97M(2) and 0.32 (2.1%) in CCSD(T) (on the 1 that gave a value). No scored case had Rh or Ir.", "enthalpy_at_25_°C_eV": {"CCSD(T)": 3.55, "ωB97M-V": 3.65, "ωB97M(2)": 4.38}}}, "doses": [{"dose": "IrCp(CO)2", "sum": "IrCp(CO)2(g) + Al* → IrAl(s) + CCHCHCHC* + 2 CO(g) + H2(g)", "steps": [{"step": "IrCp(CO)2(g) → IrCp(CO)2*", "rev-vdW-DF2": [-2.86, 0.0, 3.7, 3.6, 3.6], "r²SCAN+rVV10": [-3.29, 0.0, 3.7, 3.6, 3.6], "optB88-vdW": [-2.76, 0.0, 3.7, 3.6, 3.6], "RPBE": [-1.23, 0.0, 3.7, 3.6, 3.6]}, {"step": "IrCp(CO)2* → IrCp(CO)* + CO*", "rev-vdW-DF2": [-0.61, 0.27, 9.9, 10.4, 10.8], "r²SCAN+rVV10": [-0.66, 0.23, 10.3, 10.7, 11.0], "optB88-vdW": [-0.64, 0.23, 10.3, 10.7, 11.0], "RPBE": [-0.72, 0.19, 10.7, 11.1, 11.4], "bonds_at_the_saddle": "Ir–C 3.10 Å", "log10_prefactor": 12.7}, {"step": "IrCp(CO)* → Ir(Cp)* + CO*", "rev-vdW-DF2": [-0.34, 0.12, 11.3, 11.5, 11.7], "r²SCAN+rVV10": [-0.4, 0.07, 11.7, 11.9, 12.0], "optB88-vdW": [-0.34, 0.12, 11.2, 11.5, 11.6], "RPBE": [-0.52, 0.08, 11.7, 11.9, 12.0], "bonds_at_the_saddle": "Ir–C 2.65 Å", "log10_prefactor": 12.5}, {"step": "Ir(Cp)* → Ir(cyclo[CCHCHCHCH])* + H*", "rev-vdW-DF2": [0.19, 1.12, 1.3, 3.1, 4.4], "r²SCAN+rVV10": [0.12, 1.07, 1.8, 3.6, 4.8], "optB88-vdW": [0.33, 1.28, -0.4, 1.7, 3.2], "RPBE": [0.43, 1.35, -1.2, 1.1, 2.7], "bonds_at_the_saddle": "C–H 1.41 Å", "log10_prefactor": 13.0}, {"step": "Ir(cyclo[CCHCHCHCH])* → Ir* + cyclo[CCHCHCHCH]*", "rev-vdW-DF2": [1.21, 1.31, -0.3, 2.1, 3.8], "r²SCAN+rVV10": [1.41, 1.52, -2.5, 0.3, 2.2], "optB88-vdW": [1.07, 1.19, 1.0, 3.2, 4.7], "RPBE": [1.3, 1.43, -1.5, 1.1, 2.9], "bonds_at_the_saddle": "Ir–C 2.63 Å", "log10_prefactor": 13.7}, {"step": "cyclo[CCHCHCHCH]* → cyclo[CCCHCHCH]* + H*", "rev-vdW-DF2": [-0.34, 0.47, 9.2, 9.9, 10.4], "r²SCAN+rVV10": [-0.44, 0.41, 9.9, 10.5, 10.9], "optB88-vdW": [-0.32, 0.5, 8.9, 9.7, 10.2], "RPBE": [-0.32, 0.5, 9.0, 9.7, 10.2], "bonds_at_the_saddle": "C–H 1.43 Å", "log10_prefactor": 14.1}, {"step": "cyclo[CCCHCHCH]* → CCHCHCHC*", "rev-vdW-DF2": [-0.34, 0.81, 4.7, 6.2, 7.2], "r²SCAN+rVV10": [-0.4, 0.86, 4.3, 5.8, 6.9], "optB88-vdW": [-0.27, 0.81, 4.8, 6.2, 7.2], "RPBE": [-0.35, 0.87, 4.1, 5.7, 6.8], "bonds_at_the_saddle": "C–C 2.25 Å", "log10_prefactor": 13.3}, {"step": "CO* → CO(g)", "times": "2", "rev-vdW-DF2": [2.19, 2.19, -6.7, -2.8, -0.1], "r²SCAN+rVV10": [2.42, 2.42, -9.0, -4.7, -1.7], "optB88-vdW": [2.11, 2.11, -5.8, -2.0, 0.6], "RPBE": [1.85, 1.85, -3.1, 0.2, 2.5], "log10_prefactor": 16.5}, {"step": "2 H* → H2*, with no saddle by assumption", "note": "Many starts of H2* fell apart as they relaxed on the learned potential PET-MAD, so the simulation lets it split and rejoin with no saddle, beside any path that has one. DFT didn't test that.", "reaction_energy_eV": {"rev-vdW-DF2": 1.2, "r²SCAN+rVV10": 1.43, "optB88-vdW": 1.09, "RPBE": 1.04}}, {"step": "H2* → H2(g)", "rev-vdW-DF2": [0.04, 0.04, 11.7, 11.6, 11.5], "r²SCAN+rVV10": [0.04, 0.04, 11.7, 11.6, 11.5], "optB88-vdW": [0.06, 0.06, 11.5, 11.5, 11.4], "RPBE": [-0.01, 0.0, 12.2, 12.0, 11.9], "log10_prefactor": 11.9}, {"step": "Ir* → Ir(s)", "reaction_energy_eV": {"rev-vdW-DF2": -1.71, "r²SCAN+rVV10": -1.82, "optB88-vdW": -1.55, "RPBE": -1.53}}, {"step": "1/3 Ir(s) + Al* → 1/3 IrAl3(s)", "times": "3", "reaction_energy_eV": {"rev-vdW-DF2": 0.01, "r²SCAN+rVV10": -0.05, "optB88-vdW": 0.0, "RPBE": -0.2}}, {"step": "1/2 IrAl3(s) → 1/2 IrAl(s) + Al*", "times": "2", "reaction_energy_eV": {"rev-vdW-DF2": -0.5, "r²SCAN+rVV10": -0.49, "optB88-vdW": -0.49, "RPBE": -0.29}}]}, {"dose": "Al(CH3)2Cl", "sum": "3/2 Al(CH3)2Cl(g) → 1/2 AlCl3(g) + Al* + 3/2 C2H2(g) + 3 H2(g)", "steps": [{"step": "Al(CH3)2Cl(g) → Al(CH3)2Cl*", "times": "3/2", "rev-vdW-DF2": [-1.93, 0.0, 4.7, 4.9, 4.8], "r²SCAN+rVV10": [-2.2, 0.0, 4.0, 4.8, 4.8], "optB88-vdW": [-1.87, 0.0, 4.5, 4.9, 4.8], "RPBE": [-0.87, 0.0, 4.9, 4.9, 4.8]}, {"step": "Al(CH3)2Cl* → Al(CH3)Cl* + CH3*", "times": "3/2", "note": "Its top isn't a converged saddle, but is held where a learned potential's was.", "rev-vdW-DF2": [-0.21, 0.16, 12.4, 12.7, 12.9], "r²SCAN+rVV10": [-0.16, 0.23, 11.6, 12.1, 12.4], "optB88-vdW": [-0.23, 0.11, 12.9, 13.1, 13.1], "RPBE": [-0.32, 0.04, 13.0, 13.1, 13.1], "log10_prefactor": 14.1}, {"step": "Al(CH3)Cl* → AlCl* + CH3*", "times": "3/2", "note": "Its lowest proposed path had no saddle. Any further barrier is the height of a pose on that path over the lowest one.", "rev-vdW-DF2": [-0.11, 0.36, 8.8, 9.5, 10.0], "r²SCAN+rVV10": [-0.19, 0.21, 10.3, 10.8, 11.1], "optB88-vdW": [-0.04, 0.49, 7.3, 8.2, 8.9], "RPBE": [-0.11, 0.47, 7.6, 8.5, 9.1], "log10_prefactor": 12.6}, {"step": "AlCl* → Al* + Cl*", "rev-vdW-DF2": [1.03, 1.14, 0.3, 2.4, 3.9], "r²SCAN+rVV10": [1.14, 1.27, -1.2, 1.2, 2.8], "optB88-vdW": [1.08, 1.17, 0.0, 2.1, 3.6], "RPBE": [1.39, 1.47, -3.3, -0.6, 1.3], "bonds_at_the_saddle": "Al–Cl 2.78 Å", "log10_prefactor": 12.4}, {"step": "AlCl* + Cl* → AlCl2*", "times": "1/2", "rev-vdW-DF2": [-0.11, 0.16, 10.7, 11.0, 11.2], "r²SCAN+rVV10": [-0.04, 0.18, 10.4, 10.8, 11.0], "optB88-vdW": [-0.19, 0.13, 11.1, 11.3, 11.5], "RPBE": [-0.18, 0.16, 10.7, 11.0, 11.2], "bonds_at_the_saddle": "Al–Cl 2.67 Å", "log10_prefactor": 12.4}, {"step": "AlCl2* + Cl* → AlCl3*", "times": "1/2", "rev-vdW-DF2": [0.02, 0.27, 9.2, 9.7, 10.1], "r²SCAN+rVV10": [0.01, 0.17, 10.4, 10.7, 10.9], "optB88-vdW": [-0.02, 0.3, 8.9, 9.5, 9.9], "RPBE": [0.01, 0.37, 8.2, 8.9, 9.4], "bonds_at_the_saddle": "Al–Cl 3.45 Å", "log10_prefactor": 12.2}, {"step": "AlCl3* → AlCl3(g)", "times": "1/2", "rev-vdW-DF2": [2.08, 2.08, -4.7, -1.1, 1.5], "r²SCAN+rVV10": [2.29, 2.29, -7.0, -2.9, -0.1], "optB88-vdW": [2.08, 2.08, -4.7, -1.1, 1.5], "RPBE": [1.08, 1.08, 5.9, 7.7, 9.0], "log10_prefactor": 17.2}, {"step": "CH3* → CH2* + H*", "times": "3", "rev-vdW-DF2": [-0.05, 0.48, 8.1, 8.8, 9.3], "r²SCAN+rVV10": [-0.17, 0.39, 9.1, 9.6, 10.0], "optB88-vdW": [0.07, 0.62, 6.6, 7.6, 8.2], "RPBE": [0.08, 0.59, 7.0, 7.8, 8.5], "bonds_at_the_saddle": "C–H 1.55 Å", "log10_prefactor": 13.0}, {"step": "CH2* → CH* + H*", "times": "3", "rev-vdW-DF2": [-0.15, 0.59, 7.9, 8.8, 9.5], "r²SCAN+rVV10": [-0.21, 0.63, 7.5, 8.5, 9.2], "optB88-vdW": [-0.09, 0.59, 7.9, 8.8, 9.5], "RPBE": [-0.16, 0.7, 6.7, 7.9, 8.7], "bonds_at_the_saddle": "C–H 1.48 Å", "log10_prefactor": 14.0}, {"step": "2 CH* → C2H2*", "times": "3/2", "rev-vdW-DF2": [-1.17, 0.81, 3.3, 4.8, 5.9], "r²SCAN+rVV10": [-1.2, 0.86, 2.7, 4.4, 5.5], "optB88-vdW": [-1.25, 0.73, 4.1, 5.5, 6.5], "RPBE": [-1.05, 0.98, 1.5, 3.4, 4.7], "bonds_at_the_saddle": "C–C 2.18 Å", "log10_prefactor": 12.0}, {"step": "C2H2* → C2H2(g)", "times": "3/2", "rev-vdW-DF2": [2.75, 2.75, -11.4, -6.5, -3.0], "r²SCAN+rVV10": [3.1, 3.1, -15.1, -9.5, -5.6], "optB88-vdW": [2.6, 2.6, -9.8, -5.1, -1.8], "RPBE": [2.08, 2.08, -4.2, -0.5, 2.1], "log10_prefactor": 17.7}, {"step": "2 H* → H2*, with no saddle by assumption", "times": "3", "values": "as above"}, {"step": "H2* → H2(g)", "times": "3", "values": "as above"}]}, {"dose": "H2", "sum": "CCHCHCHC* + 3/2 H2(g) → CpH(g)", "steps": [{"step": "CCHCHCHC* → cyclo[CCCHCHCH]*", "rev-vdW-DF2": [0.34, 1.15, 1.1, 3.2, 4.7], "r²SCAN+rVV10": [0.4, 1.26, 0.0, 2.3, 3.9], "optB88-vdW": [0.27, 1.08, 2.0, 3.9, 5.3], "RPBE": [0.35, 1.22, 0.4, 2.6, 4.2], "bonds_at_the_saddle": "C–C 2.25 Å", "log10_prefactor": 13.4}, {"step": "H2(g) → H2*", "times": "3/2", "rev-vdW-DF2": [-0.04, 0.0, 5.8, 5.7, 5.7], "r²SCAN+rVV10": [-0.04, 0.0, 5.8, 5.7, 5.7], "optB88-vdW": [-0.06, 0.0, 5.8, 5.7, 5.7], "RPBE": [0.01, 0.01, 5.8, 5.7, 5.7]}, {"step": "H2* → 2 H*, with no saddle by assumption", "times": "3/2", "note": "Many starts of H2* fell apart as they relaxed on the learned potential PET-MAD, so the simulation lets it split and rejoin with no saddle, beside any path that has one. DFT didn't test that.", "reaction_energy_eV": {"rev-vdW-DF2": -1.2, "r²SCAN+rVV10": -1.43, "optB88-vdW": -1.09, "RPBE": -1.04}}, {"step": "cyclo[CCCHCHCH]* + H* → cyclo[CCHCHCHCH]*", "rev-vdW-DF2": [0.34, 0.81, 3.6, 5.1, 6.2], "r²SCAN+rVV10": [0.44, 0.85, 3.2, 4.8, 5.9], "optB88-vdW": [0.32, 0.82, 3.5, 5.0, 6.1], "RPBE": [0.32, 0.81, 3.6, 5.1, 6.1], "bonds_at_the_saddle": "C–H 1.43 Å", "log10_prefactor": 12.2}, {"step": "cyclo[CCHCHCHCH]* + H* → (Cp)*", "rev-vdW-DF2": [-0.39, 0.52, 7.0, 8.0, 8.7], "r²SCAN+rVV10": [-0.38, 0.54, 6.9, 7.9, 8.5], "optB88-vdW": [-0.37, 0.55, 6.7, 7.7, 8.4], "RPBE": [-0.34, 0.52, 7.0, 8.0, 8.7], "bonds_at_the_saddle": "C–H 1.57 Å", "log10_prefactor": 12.6}, {"step": "(Cp)* + H* → CpH*", "rev-vdW-DF2": [-0.18, 0.85, 3.1, 4.7, 5.7], "r²SCAN+rVV10": [-0.25, 0.82, 3.5, 4.9, 5.9], "optB88-vdW": [-0.14, 0.95, 2.1, 3.8, 4.9], "RPBE": [-0.18, 0.94, 2.1, 3.8, 5.0], "bonds_at_the_saddle": "C–H 1.58 Å", "log10_prefactor": 12.1}, {"step": "CpH* → CpH(g)", "rev-vdW-DF2": [2.08, 2.08, -2.9, 0.8, 3.4], "r²SCAN+rVV10": [2.45, 2.45, -6.8, -2.4, 0.6], "optB88-vdW": [1.87, 1.87, -0.6, 2.7, 5.0], "RPBE": [0.84, 0.84, 10.4, 11.8, 12.7], "log10_prefactor": 19.1}]}]}, "competing_reactions": {"fastest_steps_of_each_reactant_and_ligand": {"IrCp(CO)2*": [{"step": "IrCp(CO)2* → IrCp(CO)* + CO*", "values": "as above"}, {"step": "IrCp(CO)2* → Ir(CO)2* + (Cp)*", "note": "Its top is the highest of several saddles.", "rev-vdW-DF2": [-0.11, 0.52, 8.4, 9.2, 9.8], "r²SCAN+rVV10": [-0.05, 0.61, 7.5, 8.5, 9.2], "optB88-vdW": [-0.17, 0.45, 9.1, 9.8, 10.4], "RPBE": [-0.08, 0.89, 4.4, 6.0, 7.1], "bonds_at_the_saddle": "Ir–C 2.75 Å", "log10_prefactor": 13.8}, {"step": "IrCp(CO)2* → Ir(cyclo[CCHCHCHCH])(CO)2* + H*", "rev-vdW-DF2": [-0.27, 0.68, 6.7, 7.7, 8.4], "r²SCAN+rVV10": [-0.24, 0.62, 7.3, 8.2, 8.9], "optB88-vdW": [-0.22, 0.8, 5.5, 6.7, 7.6], "RPBE": [-0.03, 0.9, 4.3, 5.7, 6.8], "bonds_at_the_saddle": "C–H 1.33 Å", "log10_prefactor": 13.7}, {"step": "IrCp(CO)2* → IrCp(CO)2(g)", "rev-vdW-DF2": [2.86, 2.86, -11.2, -6.0, -2.4], "r²SCAN+rVV10": [3.29, 3.29, -15.7, -9.7, -5.5], "optB88-vdW": [2.76, 2.76, -10.0, -5.0, -1.6], "RPBE": [1.23, 1.23, 6.2, 8.4, 9.9], "log10_prefactor": 19.2}], "Al(CH3)2Cl*": [{"step": "Al(CH3)2Cl* → Al(CH3)Cl* + CH3*", "values": "as above"}, {"step": "Al(CH3)2Cl* → Al(CH3)2* + Cl*", "rev-vdW-DF2": [0.28, 8.0, 8.9, 9.6], "r²SCAN+rVV10": [0.23, 0.5, 8.1, 9.0, 9.7], "optB88-vdW": [0.35, 0.56, 7.5, 8.5, 9.3], "RPBE": [0.3, 0.47, 8.4, 9.3, 9.9], "bonds_at_the_saddle": "Al–Cl 4.57 Å", "log10_prefactor": 13.4}, {"step": "Al(CH3)2Cl* → Al(CH3)2Cl(g)", "rev-vdW-DF2": [1.93, 1.93, -1.3, 2.1, 4.5], "r²SCAN+rVV10": [2.2, 2.2, -4.2, -0.3, 2.4], "optB88-vdW": [1.87, 1.87, -0.6, 2.7, 4.9], "RPBE": [0.87, 0.87, 10.0, 11.4, 12.4], "log10_prefactor": 19.1}], "H2*": [{"step": "H2* → 2 H*, with no saddle by assumption", "values": "as above"}, {"step": "H2* → H2(g)", "values": "as above"}, {"step": "H2* → 2 H*", "rev-vdW-DF2": [-1.2, 0.11, 10.2, 10.4, 10.5], "r²SCAN+rVV10": [-1.43, 0.03, 11.0, 11.0, 11.1], "optB88-vdW": [-1.09, 0.13, 10.0, 10.2, 10.3], "RPBE": [-1.04, 0.21, 9.1, 9.5, 9.8], "bonds_at_the_saddle": "H–H 0.77 Å", "log10_prefactor": 11.3}], "(Cp)*": [{"step": "(Cp)* → cyclo[CCHCHCHCH]* + H*", "rev-vdW-DF2": [0.39, 0.91, 4.9, 6.4, 7.4], "r²SCAN+rVV10": [0.38, 0.91, 4.8, 6.4, 7.4], "optB88-vdW": [0.37, 0.92, 4.7, 6.3, 7.3], "RPBE": [0.34, 0.85, 5.5, 6.9, 7.9], "bonds_at_the_saddle": "C–H 1.57 Å", "log10_prefactor": 14.4}], "CO*": [{"step": "CO* → CO(g)", "values": "as above"}, {"step": "CO* → C* + O*", "rev-vdW-DF2": [1.5, 2.81, -17.1, -12.0, -8.4], "r²SCAN+rVV10": [1.54, 3.0, -19.1, -13.7, -9.8], "optB88-vdW": [1.4, 2.82, -17.2, -12.1, -8.5], "RPBE": [2.09, 3.19, -21.1, -15.4, -11.3], "bonds_at_the_saddle": "C–O 1.79 Å", "log10_prefactor": 12.7}], "CH3*": [{"step": "CH3* → CH2* + H*", "values": "as above"}, {"step": "CH3* → CH3(g)", "rev-vdW-DF2": [2.04, 2.04, -4.9, -1.3, 1.1], "r²SCAN+rVV10": [1.93, 1.93, -3.6, -0.3, 2.0], "optB88-vdW": [1.99, 1.99, -4.3, -0.9, 1.5], "RPBE": [1.58, 1.58, 0.1, 2.8, 4.6], "log10_prefactor": 16.6}]}, "the_precursor_alone": {"about": "One dose and purge of the precursor on the clean face at 400 °C, in rev-vdW-DF2's simulation.", "gases_given_off_less_taken_up_per_nm2": {"CO(g)": 7.9, "H2(g)": 5.1, "IrCp(CO)2(g)": -3.9}, "left_on_each_nm2": {"CCHCHCC*": 2.3, "CCHCHCHC*": 1.6, "Ir*": 0.065}, "one_of_its_routes": "IrCp(CO)2(g) → Ir(s) + CCHCHCHC* + 2 CO(g) + H2(g)", "steps": [{"step": "IrCp(CO)2(g) → IrCp(CO)2*", "values": "as above"}, {"step": "IrCp(CO)2* → IrCp(CO)* + CO*", "values": "as above"}, {"step": "IrCp(CO)* → Ir(Cp)* + CO*", "values": "as above"}, {"step": "Ir(Cp)* → Ir(cyclo[CCHCHCHCH])* + H*", "values": "as above"}, {"step": "Ir(cyclo[CCHCHCHCH])* → Ir* + cyclo[CCHCHCHCH]*", "values": "as above"}, {"step": "cyclo[CCHCHCHCH]* → cyclo[CCCHCHCH]* + H*", "values": "as above"}, {"step": "cyclo[CCCHCHCH]* → CCHCHCHC*", "values": "as above"}, {"step": "CO* → CO(g)", "times": "2", "values": "as above"}, {"step": "2 H* → H2*, with no saddle by assumption", "values": "as above"}, {"step": "H2* → H2(g)", "values": "as above"}, {"step": "Ir* → Ir(s)", "values": "as above"}]}, "by_thermodynamics": {"about": "Each reactant's most favourable overall reaction by itself or with the film, whatever its rate, among the calculated solids and this network's gases, by rev-vdW-DF2's free energy at 300 °C.", "IrCp(CO)2": {"reaction": "4/3 IrAl(s) + IrCp(CO)2(g) → 2/3 Al2O3(s) + 7/3 Ir(s) + 23/4 C(s) + 5/4 CH4(g)", "electronic energy, and free energy at 200, 300 and 400 °C with each gas at 1 bar, in eV": {"rev-vdW-DF2": [-8.05, -7.51, -7.39, -7.27], "r²SCAN+rVV10": [-8.5, -7.96, -7.85, -7.73], "optB88-vdW": [-8.4, -7.86, -7.74, -7.62], "RPBE": [-5.38, -4.83, -4.72, -4.6]}, "agreement": "The functionals agree on the sign at 300 °C, where they differ by up to 3.13 eV, or 45% of its mean size."}, "Al(CH3)2Cl": {"reaction": "1/3 IrAl(s) + Al(CH3)2Cl(g) → 1/3 AlCl3(s) + 1/3 IrAl3(s) + 1/2 C(s) + 3/2 CH4(g)", "electronic energy, and free energy at 200, 300 and 400 °C with each gas at 1 bar, in eV": {"rev-vdW-DF2": [-1.32, -1.18, -1.15, -1.12], "r²SCAN+rVV10": [-1.44, -1.29, -1.27, -1.24], "optB88-vdW": [-1.29, -1.14, -1.12, -1.09], "RPBE": [-0.86, -0.71, -0.69, -0.66]}, "agreement": "The functionals agree on the sign at 300 °C, where they differ by up to 0.58 eV, or 55% of its mean size."}, "H2": "none"}, "decomposition_in_the_gas": {"method": "Single points in Gaussian bases in our DFT code, on PBE0-D3(BJ) structures, for the single steps that a search with the learned potential OrbMol-v2 found likeliest. Saddles have transition-state theory's rates, and bonds that break without one a ceiling, from rejoining at every collision. The rates are for 10 Pa of the vapour in 100 Pa of N2, and are forward ones alone, so less is lost where the products rejoin. Surfaces, chains and routes of several steps aren't counted, and can be far faster. Against 5 measured rates of silanes' and aluminium alkyls' eliminations at high pressure, the rates were off by a mean factor of 18.1 in ωB97M-V, 19.8 in PBE0-D3(BJ) and 86.0 in r²SCAN-D4. As free-energy barriers, in ωB97M-V, 8 differences between them of over 0.2 eV (0.68 on average) were 29% off, and 100% had the right sign. So ωB97M-V missed our pass mark (tenfold, with differences under 50% off and 85% right in sign). No transition metal's rate was checked, nor the slowing at low pressure. These rates aren't in the simulation.", "IrCp(CO)2": {"fastest_at_400_°C": "IrCp(CO)2 → IrCp(CO) + CO", "doubts": ["Some of these results are doubtful; see the notes after them."], "log10 of a ceiling on the calculated channels' forward rate per second at 200, 300 and 400 °C": {"ωB97M-V": [-11.3, -6.1, -2.4], "PBE0-D3(BJ)": [-14.3, -8.5, -4.5], "r²SCAN-D4": [-14.4, -8.6, -4.6], "ωB97M(2)": [-14.0, -8.3, -4.4], "CCSD(T)": [-12.7, -7.2, -3.4]}, "notes_on_the_results": {"doubts": ["The fastest channel, IrCp(CO)2 → IrCp(CO) + CO, needs a change of spin, so its real rate may be lower by many powers of ten."]}}, "Al(CH3)2Cl": {"fastest_at_400_°C": "Al(CH3)2Cl → Al(CH3)Cl + CH3", "doubts": ["Some of these results are doubtful; see the notes after them."], "log10 of a ceiling on the calculated channels' forward rate per second at 200, 300 and 400 °C": {"ωB97M-V": [-21.8, -14.8, -9.9], "PBE0-D3(BJ)": [-19.4, -12.7, -8.2], "r²SCAN-D4": [-18.0, -11.5, -7.2], "ωB97M(2)": [-21.3, -14.4, -9.6], "CCSD(T)": [-20.6, -13.8, -9.1]}, "notes_on_the_results": {"doubts": ["The splitting of Al2(CH3)4Cl2 isn't counted as decomposition. In ωB97M-V, 0.942% of the formula units in 10 Pa are single Al(CH3)2Cl at 100 °C, and 100% at 400 °C. The total lacks their reactions with each other, and the oligomers' own channels."]}}, "H2": {"fastest_at_400_°C": "H2 → 2 H", "log10 of a ceiling on the calculated channels' forward rate per second at 200, 300 and 400 °C": {"ωB97M-V": [-39.8, -31.6, -25.8], "PBE0-D3(BJ)": [-38.0, -30.1, -24.5], "r²SCAN-D4": [-39.4, -31.3, -25.6], "ωB97M(2)": [-39.8, -31.6, -25.8], "CCSD(T)": [-40.2, -31.9, -26.1]}}}}, "simulated_growth": {"about": "Simulated every 25 °C. Growth is the metal's atoms a nm² in the last cycle, and counts from 0.15. It's unlimited, as in chemical vapour deposition, if it's over 30 or if a dose of the precursor by itself still deposits over a quarter as much after 200 to 1,900 s of it, on the shared steps, which lack any traps or routes that this cycle's add. That deposit may then still be changing, by tenfold or more. What one reactant deposits otherwise is named at about that share, and etching is a net loss of the metal. Such rates assume an endless supply of gas. Self-limited growth needn't be saturated, since the cycle may clear the residues that stop a reactant by itself. A window is where growth is self-limited, the metal's share of the deposit is within 9 at.% of the film's, the precursor doesn't go on depositing with its residues, and no foreign solid is named. One is named only if it's favoured at the end of every dose (in unlimited growth, of the precursor's), among the elements and the incomplete set of compounds, nearly all binary, that were calculated. The face also has to hold over one atom a nm² of each of its foreign elements, even if only in whole ligands, so a solid may be favoured within a window too. Of several, the one that gains most for each of its atoms is named, though another may be more stable. Where the cycles swing, and no solid passes that test in all of them, one that passes it in over half of them is named. All four functionals put every checked deposition from a halide, a carbonyl or RuO4 too far uphill, by about half of its enthalpy's mean size, so a lack of growth, or etching, may be false even where they agree.", "doubt": "The precursor's carbon has no sink in the model's main runs, so any that stays shuts the face, and limits the growth by assumption. A lack of deposition by the precursor alone, or a window's upper end, is therefore no sign that it's stable. In the other limit, if its carbon can also become graphite with no barrier, which may be too easy, the precursor alone first goes on depositing at 475 °C in rev-vdW-DF2. Only bare C atoms and chains become graphite, so any other fragments can jam the face, and delay that by over 100 K. Near or below the simulated amounts of Ir(Cp)*, DFT's layers rebuild the face or react, so their saturation is unsure, and a real face may go on reacting. Whether rev-vdW-DF2 has a window rests on which adsorbates are assumed to crowd each other.", "rev-vdW-DF2": {"outcomes": {"50 to 75 °C": "no growth of IrAl, with solid Al2O3 favoured", "100 °C": "no growth of IrAl", "125 °C": "self-limited growth, with solid Al2O3 favoured", "150 °C": "no growth of IrAl", "175 to 300 °C": "self-limited growth, with solid C favoured", "325 to 350 °C": "self-limited growth", "375 to 450 °C": "self-limited growth, with solid C favoured", "475 to 650 °C": "self-limited growth"}, "°C": [100, 150, 200, 250, 300, 350, 400], "Ir in a cycle": [0, 0.02, 2.6, 2.4, 3.4, 2.4, 3.6], "Al in a cycle": [0, 0.02, 2.6, 2.6, 4.1, 2.7, 4.0], "Ir from the precursor alone, with no sink for its carbon": [0.0068, 0.026, 0, 0, 0, 0, 0], "Ir from the precursor alone, if its residues can form solids, and its carbon graphite, with no barrier": [0.0068, 0.026, 0, 0, 0, 0, 0], "earlier_cycles_that_did_grow_where_the_last_doesn't,_if_ten_or_more": {"150 °C": 17}, "C left in broken ligands by its first dose": [6.7, 7.5, 14, 20, 20, 20, 20], "at_100_°C_where_the_cycles_give_no_growth": {"left_on_each_nm2": {"AlCl*": 6.1, "H*": 5.9, "Al*": 4.0, "Ir(Cp)*": 2.3}, "most_limiting_step": "H2* → H2(g), in the dose and purge of Al(CH3)2Cl. Its barrier on the bare face is 0.04 eV. Made ten times faster both ways, it raises the growth a few cycles later from 0.0038 to 0.0068, the most of 19 tried that pile up no residue. Over the last 20 of 200 more cycles the mean growth is 0.0064 with that haste, and 0.0032 without."}}, "r²SCAN+rVV10": {"outcomes": {"50 °C": "no growth of IrAl", "75 to 125 °C": "no growth of IrAl, with solid Al2O3 favoured", "150 to 200 °C": "no growth of IrAl", "225 to 650 °C": "self-limited growth"}, "°C": [100, 150, 200, 250, 300, 350, 400], "Ir in a cycle": [0, 0.025, 0.0084, 1.8, 2.0, 2.2, 3.0], "Al in a cycle": [0, 0.025, 0.0069, 1.8, 2.0, 2.2, 3.1], "Ir from the precursor alone, with no sink for its carbon": [0, 0, 0.028, 0, 0, 0, 0], "Ir from the precursor alone, if its residues can form solids, and its carbon graphite, with no barrier": [0, 0, 0.028, 0, 0, 0, 0], "still_changing_in_the_last_cycle": "125 to 150 °C", "earlier_cycles_that_did_grow_where_the_last_doesn't,_if_ten_or_more": {"175 °C": 12}, "where_the_layer_swings_from_cycle_to_cycle_so_that_the_last_ones'_mean_is_given": "275 °C", "C left in broken ligands by its first dose": [4.0, 6.2, 10, 15, 20, 20, 20], "at_200_°C_where_the_cycles_give_no_growth": {"left_on_each_nm2": {"AlCl*": 6.7, "H*": 5.6, "Al*": 4.0, "Ir(Cp)*": 3.2}, "most_limiting_step": "Ir(cyclo[CCHCHCHCH])* → Ir* + cyclo[CCHCHCHCH]*, in the dose and purge of Al(CH3)2Cl. Its barrier on the bare face is 1.52 eV. Made ten times faster both ways, it raises the growth a few cycles later from 0.0088 to 0.32, the most of 17 tried that pile up no residue. Over the last 20 of 200 more cycles the mean growth is 0.76 with that haste, and 0.058 without. It makes a bare adatom, which real growth may not need."}}, "optB88-vdW": {"outcomes": {"50 °C": "no growth of IrAl, with solid Al2O3 favoured", "75 to 125 °C": "no growth of IrAl", "150 °C": "self-limited growth, off the film's composition, with solid C favoured", "175 to 400 °C": "self-limited growth, with solid C favoured", "425 to 650 °C": "self-limited growth"}, "°C": [100, 150, 200, 250, 300, 350, 400], "Ir in a cycle": [0, 0.38, 2.5, 3.5, 4.8, 5.7, 6.0], "Al in a cycle": [0, 0.23, 2.5, 3.6, 5.2, 6.8, 7.5], "Ir from the precursor alone, with no sink for its carbon": [0.009, 0.011, 0, 0, 0, 0, 0], "Ir from the precursor alone, if its residues can form solids, and its carbon graphite, with no barrier": [0.009, 0.011, 0, 0, 0, 0, 0], "C left in broken ligands by its first dose": [3.5, 3.7, 16, 20, 20, 20, 20], "at_125_°C_where_the_cycles_give_no_growth": {"left_on_each_nm2": {"Al(CH3)*": 6.1, "Ir(Cp)*": 3.9, "H*": 1.6, "Al*": 0.4}, "most_limiting_step": "Ir(cyclo[CCHCHCHCH])* → Ir* + cyclo[CCHCHCHCH]*, in the dose and purge of Al(CH3)2Cl. Its barrier on the bare face is 1.19 eV. Made ten times faster both ways, it raises the growth a few cycles later from 0.018 to 0.095, the most of 28 tried that pile up no residue. Over the last 20 of 200 more cycles the mean growth is 0.095 with that haste, and 0.018 without. It makes a bare adatom, which real growth may not need."}}, "RPBE": {"outcomes": {"50 °C": "no growth of IrAl, with solid C favoured", "75 to 175 °C": "no growth of IrAl", "200 °C": "no growth of IrAl, with solid C favoured", "225 °C": "self-limited growth, with solid C favoured", "250 °C": "self-limited growth", "275 to 450 °C": "self-limited growth, with solid C favoured", "475 to 650 °C": "self-limited growth"}, "°C": [100, 150, 200, 250, 300, 350, 400], "Ir in a cycle": [0, 0, 0.11, 0.56, 0.69, 0.88, 1.9], "Al in a cycle": [0, 0, 0.092, 0.56, 0.69, 0.88, 1.9], "Ir from the precursor alone, with no sink for its carbon": [0, 0, 0.028, 0, 0, 0, 0], "Ir from the precursor alone, if its residues can form solids, and its carbon graphite, with no barrier": [0, 0, 0.028, 0, 0, 0, 0.068], "C left in broken ligands by its first dose": [0, 0.1, 1.2, 7.5, 12, 12, 12], "at_200_°C_where_the_cycles_give_no_growth": {"left_on_each_nm2": {"AlCl*": 5.2, "Ir(Cp)*": 1.6, "Al(CH3)*": 0.87, "CCHCHCHC*": 0.45}, "most_limiting_step": "Ir(cyclo[CCHCHCHCH])* → Ir* + cyclo[CCHCHCHCH]*, in the dose and purge of Al(CH3)2Cl. Its barrier on the bare face is 1.43 eV. Made ten times faster both ways, it raises the growth a few cycles later from 0.11 to 0.3, the most of 28 tried that pile up no residue. Over the last 20 of 200 more cycles the mean growth is 0.3 with that haste, and 0.11 without. It makes a bare adatom, which real growth may not need."}}, "rev-vdW-DF2, if every adsorbate crowds every other": {"50 to 175 °C": "no growth of IrAl", "200 to 600 °C": "self-limited growth, off the film's composition", "625 to 650 °C": "self-limited growth"}, "rev-vdW-DF2, if a metal atom can join or leave the film with one halogen, as at a kink": {"50 to 75 °C": "no growth of IrAl, with solid Al2O3 favoured", "100 °C": "no growth of IrAl", "125 °C": "self-limited growth, with solid Al2O3 favoured", "150 °C": "no growth of IrAl", "175 to 300 °C": "self-limited growth, with solid C favoured", "325 to 350 °C": "self-limited growth", "375 to 450 °C": "self-limited growth, with solid C favoured", "475 to 650 °C": "self-limited growth"}}, "one_simulated_cycle": {"about": "Cycle 14 of rev-vdW-DF2's simulation at 350 °C, on each nm². Only the largest amounts are given.", "doses": [{"dose": "IrCp(CO)2", "gases_given_off_less_taken_up": {"CO(g)": 4.9, "H2(g)": 2.5, "IrCp(CO)2(g)": -2.4, "AlCl3(g)": 0.14, "AlCp(g)": 0.1, "AlCpCl2(g)": 0.05}, "left_after_its_purge": {"AlCl*": 6.2, "CCHCHCHC*": 3.2, "Al*": 2.8, "CCHCHCC*": 0.66}, "change_in_solids": {"IrAl(s)": 2.8, "IrAl3(s)": -0.27, "Ir2Al9(s)": -0.026}}, {"dose": "Al(CH3)2Cl", "gases_given_off_less_taken_up": {"H2(g)": 9.3, "Al(CH3)2Cl(g)": -5.0, "C2H2(g)": 4.6, "AlCl3(g)": 1.1, "AlCl(g)": 0.47, "Al(CH3)Cl2(g)": 0.25, "CH3(g)": 0.088}, "left_after_its_purge": {"AlCl*": 6.7, "Al*": 4.3, "CCHCHCHC*": 3.2, "CCHCHCC*": 0.73, "Al(CH3)*": 0.26}, "change_in_solids": {"IrAl(s)": -0.38, "IrAl3(s)": 0.32, "Ir2Al9(s)": 0.033}}, {"dose": "H2", "gases_given_off_less_taken_up": {"H2(g)": -4.0, "CpH(g)": 2.1, "CH4(g)": 0.32, "C2H4(g)": 0.18, "AlCp(g)": 0.1, "AlCl(g)": 0.012, "CH3CHCH2(g)": 0.0069}, "left_after_its_purge": {"AlCl*": 6.7, "Al*": 4.3, "CCHCHCHC*": 1.4, "CCHCHCC*": 0.18}, "change_in_solids": {"IrAl(s)": -0.046, "IrAl3(s)": 0.043}}]}, "simulated_window_up_to_400_°C": {"rev-vdW-DF2": "325 to 350 °C", "r²SCAN+rVV10": "225 to 400 °C", "optB88-vdW": "none", "RPBE": "250 °C", "agreement": "The functionals disagree on whether there is one.", "rev-vdW-DF2, if every adsorbate crowds every other": "none", "rev-vdW-DF2, if the steps whose tops weren't found have no barrier": "325 to 350 °C", "rev-vdW-DF2, if a metal atom can join or leave the film with one halogen, as at a kink": "325 to 350 °C", "what the precursor's own deposition leaves of each window if its carbon can also become graphite with no barrier": {"rev-vdW-DF2": "325 to 350 °C", "r²SCAN+rVV10": "225 to 400 °C", "RPBE": "250 °C"}, "caveat": "Within rev-vdW-DF2's window, a long dose of the precursor by itself favours solid C. It might go on decomposing on that solid, which the model can't show, so a real window may end far lower.", "solids_within_a_cycle": "At 350 °C rev-vdW-DF2 favours solid C after IrCp(CO)2, by 1.66 eV an atom; and C after Al(CH3)2Cl, by 1.89 eV an atom. The model keeps such atoms on top, for another dose to remove, so a real film may be less pure, or that solid.", "self-limited growth, without the window's other conditions": {"rev-vdW-DF2": "125 and 175 to 400 °C", "r²SCAN+rVV10": "225 to 400 °C", "optB88-vdW": "150 to 400 °C", "RPBE": "225 to 400 °C"}}}